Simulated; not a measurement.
{"formula": "Sr2YOsO6", "space_group": "P2_1/c", "property": "relaxed structure and formation energy", "method": {"name": "r²SCAN", "program": "dft", "known_error": "On oxides and halides in our tests, it missed measured formation enthalpies by 0.07 eV per atom and volumes by 1% on average. Its competing phases and elements may have used one too. Put on one zero, their energies agreed within 0.13 meV per atom in nine of ten, but about one magnetic run in fifty ended in another state."}, "notes": ["A learned potential took the relaxation's first steps, and DFT finished it. No distortion of lower symmetry was looked for, except any that an order of spins or orbitals brings, so the crystal may be unstable against one.", "The values with spin–orbit coupling rest on a further run, with no atom moved and the spins started along c. All the others leave it out.", "The hull is built from a list of measured and predicted phases of these elements, in the same method. Most of those were relaxed by a learned potential and then loosely by DFT, which in a few left the potential's cell as it was.", "In our tests the cohesive energies of 22 transition metals missed by 0.4 eV per atom on average, and a compound carries its elements' errors in proportion.", "A label such as O1 counts that element's sites, in the structure's order.", "The formation energy is relative to fcc Sr (ferromagnetic in r²SCAN, unlike the real metal; the moments lower that metal by about 8 meV per Sr atom), hcp Y (ferromagnetic in r²SCAN, unlike the real metal; the moments lower that metal by about 40 meV per Y atom), hcp Os and O₂ molecules.", "Our list of phases has no other structure of this formula, so none was compared.", "The magnetic orders were compared without spin–orbit coupling, which is strong on Os, and can change which is lowest.", "r²SCAN can choose the wrong magnetic order, or give one to a crystal that really has none."], "caution": "Some of these results are doubtful; see the notes after them.", "values": {"formation_energy_eV_per_atom": -2.753, "energy_above_hull_meV_per_atom": 0, "cohesive_energy_eV_per_atom": 6.04, "band_gap_eV": 0.97, "gap_is_direct": false, "least_direct_gap_eV": 1.2, "density_g_per_cm3": 6.63, "volume_Å3_per_atom": 13.78, "magnetic_order": "antiferromagnetic", "kind_of_order_is_decided_in_this_method": true, "net_moment_μB_per_formula_unit": 0.0, "formation_energy_with_spin_orbit_eV_per_atom": -2.755, "band_gap_with_spin_orbit_eV": 0.87, "dimensions_of_bonding": 3, "is_polar": false, "nearest_neighbours_Å": {"Os–O": 1.96, "Y–O": 2.22, "Sr–O": 2.54}, "neighbours": {"Sr": "10 O at 2.54 to 3.28 Å [2 more O at 3.44 to 3.47 Å]", "Y": "6 O (4 at 2.22 and 2 at 2.23 Å) [YO₆ octahedron]", "Os": "6 O (2 at 1.96 and 4 at 1.97 Å) [OsO₆ octahedron]", "O1": "1 Os at 1.96 Å, 1 Y at 2.22 Å and 4 Sr (2 at 2.54 to 2.66 and 2 at 3.25 to 3.28 Å)", "O2": "1 Os at 1.97 Å, 1 Y at 2.22 Å and 3 Sr (1 at 2.56, 1 at 2.79 and 1 at 2.90 Å)", "O3": "1 Os at 1.97 Å, 1 Y at 2.23 Å and 3 Sr (1 at 2.56, 1 at 2.79 and 1 at 2.87 Å)"}, "shortest_distances_of_other_pairs_Å": {"Sr–Os": 3.4, "Sr–Y": 3.4}, "lowest_mixture_of_other_formulas": [{"formula": "Sr2OsO5", "space_group": "C2/m", "share_of_atoms": 0.4, "formation_energy_eV_per_atom": -2.281, "structure_is_from": "our own calculations"}, {"formula": "Sr3OsO6", "space_group": "P-1", "share_of_atoms": 0.333, "formation_energy_eV_per_atom": -2.449, "structure_is_by_analogy": true}, {"formula": "Y2O3", "space_group": "Ia-3", "share_of_atoms": 0.25, "formation_energy_eV_per_atom": -3.871, "structure_is_from": "the Materials Project"}, {"formula": "Os", "share_of_atoms": 0.017}], "energy_above_that_mixture_meV_per_atom": -56}, "structure": {"cell": {"a": 5.779, "b": 5.825, "c": 9.997, "beta": 125}, "sites": [["Sr", "4e", 0.2581, 0.0337, 0.7507], ["Y", "2a", 0, 0, 0], ["Os", "2d", 0.5, 0, 0.5], ["O", "4e", 0.1945, 0.0176, 0.2661], ["O", "4e", 0.2675, 0.6996, 0.0371], ["O", "4e", 0.3421, 0.2292, 0.0389]], "relaxed_in": "r²SCAN", "before_relaxation": {"source": "a calculated one from the Materials Project", "space_group": "P2_1/c", "cell": {"a": 5.846, "b": 5.885, "c": 10.116, "beta": 125.1}, "sites": [["Sr", "4e", 0.2578, 0.0336, 0.7509], ["Y", "2a", 0, 0, 0], ["Os", "2d", 0.5, 0, 0.5], ["O", "4e", 0.1914, 0.0191, 0.2663], ["O", "4e", 0.2687, 0.6998, 0.0387], ["O", "4e", 0.3436, 0.2288, 0.0401]]}}, "measured": ["The measured magnetic order is antiferromagnetic, in a type I fcc pattern, by neutron diffraction, at low temperature (quoted by Thompson et al., Physical Review B, 2016).", "The measured ordered moment of its Os atoms is 1.91 μB, by neutron diffraction (quoted by Thompson et al., Physical Review B, 2016).", "The measured Néel temperature is 53 K (quoted by Thompson et al., Physical Review B, 2016).", "A real order can be non-collinear, or repeat over a longer distance than any of the few arrangements that are calculated.", "An ordered moment that is measured by neutrons includes the orbital part, and in an antiferromagnet is lowered by zero-point fluctuations of the spins, while a calculated one is the spin within a sphere."], "notes_on_the_results": {"notes": ["Through its 10 O, Sr shares faces with 2 Sr, 2 Y and 2 Os, edges with 4 Sr, 2 Y and 2 Os, and corners with 8 Sr. Through its 6 O, Y shares faces with 4 Sr, edges with 4 Sr, and corners with 6 Os. Through its 6 O, Os shares faces with 4 Sr, edges with 4 Sr, and corners with 6 Y.", "The relaxed crystal is itself among the listed phases, one from the Materials Project, and the Materials Project or the COD lists a sample in its space group.", "The band gap is indirect, from the zone-boundary point k = (0.5, 0.5, 0) to the zone-boundary point k = (0, 0, 0.5). The least direct gap lies at the zone-boundary point k = (0, 0, 0.5). Here k is in the reciprocal axes of the conventional cell.", "Without a U, the gap in r²SCAN of a compound with moments on an open d shell can be several times too narrow."]}, "run_times": {"relaxation_and_ground_state": ["r²SCAN single point, 7 runs: from 13 s (20 atoms, 72 k-points, light settings) to 66 s (20 atoms, 150 k-points, spin-polarised) on 4 vCPUs, summing to 4.5 min.", "r²SCAN single point, 7 runs (spin-polarised): from 8 s (20 atoms, 72 k-points, light settings) to 38 s (40 atoms, 36 k-points, light settings) on 16 vCPUs, summing to 2.6 min.", "r²SCAN relaxation (20 atoms, 72 k-points, spin-polarised, 4 steps): 36 s on 4 vCPUs (Intel Xeon 6975P-C).", "r²SCAN relaxation, 2 runs (20 atoms, spin-polarised): 15 s (72 k-points, 2 steps) and 19 s (36 k-points, 4 steps) on 16 vCPUs (AMD EPYC).", "r²SCAN single point with band energies, 4 runs (20 atoms, spin-polarised): from 14 s (48 k-points, bands at 14 k-points) to 51 s (150 k-points, bands at 260 k-points) on 16 vCPUs (AMD EPYC), summing to 2.0 min.", "r²SCAN+SOC single point with band energies (20 atoms, 48 k-points, bands at 14 k-points): 1.9 min on 16 vCPUs (AMD EPYC).", "Together these used 2.3 vCPU-hours."]}}